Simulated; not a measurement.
{"formula": "Mg2RuPt9", "space_group": "P4/mmm", "property": "altermagnetism and spin splitting", "method": {"name": "r²SCAN", "program": "dft", "known_error": "Its classing of a given order agreed with a second analysis for all 137 antiferromagnets in our tests, so it is as sure as the calculated order and structure."}, "notes": ["In the calculated order, spins are parallel out to 11.10 Å, and opposed in 1/3 of the Ru–Ru pairs at 11.78 Å and in half at 12.42 Å. The real crystal's pattern can be another.", "The values leave out spin–orbit coupling.", "The remaining notes are on the crystal's structure and ground state.", "The magnetic orders were compared without spin–orbit coupling, which is strong on Ru, and can change which is lowest.", "r²SCAN can give a metal moments that are too large, or that the real one lacks, and can choose the wrong order."], "structure": {"cell": {"a": 3.925, "c": 11.791}, "sites": [["Mg", "2g", 0, 0, 0.3357], ["Ru", "1a", 0, 0, 0], ["Pt", "1c", 0.5, 0.5, 0], ["Pt", "2e", 0, 0.5, 0.5], ["Pt", "2h", 0.5, 0.5, 0.3335], ["Pt", "4i", 0, 0.5, 0.1657]], "relaxed_in": "r²SCAN", "starting_structure": "a calculated one from the Alexandria database"}, "values": {"is_altermagnet": false, "largest_spin_moment_within_a_sphere_μB": 2.0}, "ground_state": {"method": "r²SCAN", "program": "dft", "energy_above_hull_meV_per_atom": 16, "magnetic_order": "antiferromagnetic"}, "notes_on_the_results": {"notes": ["It isn't an altermagnet, since a translation takes one spin's atoms to the other's, which makes the two spins' bands the same at every k-point. None of the orders that were searched is one."]}}